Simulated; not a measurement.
{"series": "Core levels after adsorption of ethyl compounds, EtX, on bare Co(0001)", "what_changes": "the head group X", "about": "These values are gathered from the members' own records, and the series may have further members that aren't given here. A pair of members is compared in the methods that have both. The methods disagree on it if two put it in opposite orders, each by more than any stated margin, and it's otherwise too close to tell if one is within that margin. Signs are counted likewise. A percentage is null where the mean size is within the margin. Agreement between methods doesn't show that they're right.", "quantities": [{"quantity": "O 1s binding energy from the Fermi level, in eV", "methods_and_checks": ["Plane-wave PAW DFT in VASP 6.6.1, as the difference of total energies with and without a core hole, corrected on a surface for the hole's periodic images. Each functional takes the same structure, which r²SCAN+rVV10 in our DFT code relaxed, mostly from a learned potential's proposal. Each element's binding energies are tied to one measured line, so the functionals' agreement on their size shows little, and it's their changes between members that test them. The runs have a frozen core, and on our test molecules r²SCAN's 2p shifts of Al, Si, P and S were on average 6 to 7% larger than all-electron PySCF's, by up to 0.6 eV, and some metals' were off by as large a share or more. A small shift whose initial- and final-state parts nearly cancel can be off by a larger one. A member with unlike atoms of an element gives the sort that its note names. Unless the quantity names an element, that atom can be of another element from one member to the next, as the one that binds comes first. Outside metals each face has its own zero, its vacuum level, so a change of binding energy between faces includes that of their potentials, and spectra wouldn't show it as it stands. Members can differ in their site and coverage, and their own records have the known errors."], "members": [{"member": "EtOH", "note": "1s of O in EtOH, bonded to H and C, and to Co of the surface", "r²SCAN": 533.07, "RPBE": 533.08, "PBEsol": 533.08}, {"member": "EtCOOH", "note": "1s of O in EtCOOH, bonded to C, and to 2 Co of the surface; its sort is unchecked against measurements", "r²SCAN": 532.63, "RPBE": 532.57, "PBEsol": 532.74}], "agreement": {"margin": 0.1, "all methods": {"on_each_member's_sign": {"agree": 2, "disagree": 0}, "on_each_pair's_order": {"agree": 1, "disagree": 0}}, "RPBE against r²SCAN": {"on_each_member's_sign": {"agree": 2, "disagree": 0}, "on_each_pair's_order": {"agree": 1, "disagree": 0}, "mean_difference": -0.025, "mean_absolute_difference_as_percent_of_the_mean_size": 0.0, "mean_absolute_difference_in_changes_between_members_as_percent_of_their_mean_size": 15.9}, "PBEsol against r²SCAN": {"on_each_member's_sign": {"agree": 2, "disagree": 0}, "on_each_pair's_order": {"agree": 1, "disagree": 0}, "mean_difference": 0.06, "mean_absolute_difference_as_percent_of_the_mean_size": 0.0, "mean_absolute_difference_in_changes_between_members_as_percent_of_their_mean_size": 22.7}}}, {"quantity": "shift of the named atom's line from the free molecule's, in eV", "methods_and_checks": ["Plane-wave PAW DFT in VASP 6.6.1, as the difference of total energies with and without a core hole, corrected on a surface for the hole's periodic images. Each functional takes the same structure, which r²SCAN+rVV10 in our DFT code relaxed, mostly from a learned potential's proposal. Each element's binding energies are tied to one measured line, so the functionals' agreement on their size shows little, and it's their changes between members that test them. The runs have a frozen core, and on our test molecules r²SCAN's 2p shifts of Al, Si, P and S were on average 6 to 7% larger than all-electron PySCF's, by up to 0.6 eV, and some metals' were off by as large a share or more. A small shift whose initial- and final-state parts nearly cancel can be off by a larger one. A member with unlike atoms of an element gives the sort that its note names. Unless the quantity names an element, that atom can be of another element from one member to the next, as the one that binds comes first. Outside metals each face has its own zero, its vacuum level, so a change of binding energy between faces includes that of their potentials, and spectra wouldn't show it as it stands. Members can differ in their site and coverage, and their own records have the known errors."], "members": [{"member": "EtOH", "note": "1s of O in EtOH, bonded to H and C, and to Co of the surface; counted from free EtOH's O bonded to H and C", "r²SCAN": -0.68, "RPBE": -0.87, "PBEsol": -0.65}, {"member": "EtSH", "note": "2p3/2 of S in EtSH, bonded to H and C, and to 2 Co of the surface; counted from free EtSH's S bonded to H and C; its sort is unchecked against measurements", "r²SCAN": -0.29, "RPBE": -0.56, "PBEsol": -0.3}, {"member": "EtCOOH", "note": "1s of O in EtCOOH, bonded to C, and to 2 Co of the surface; counted from free EtCOOH's O bonded to C; its sort is unchecked against measurements", "r²SCAN": -0.41, "RPBE": -0.6, "PBEsol": -0.28}, {"member": "EtI", "note": "3d5/2 of I in EtI, bonded to C, and to 2 Co of the surface; counted from free EtI's I bonded to C; its sort is unchecked against measurements", "r²SCAN": -0.7, "RPBE": -1.0, "PBEsol": -0.76}], "agreement": {"margin": 0.1, "all methods": {"on_each_member's_sign": {"agree": 4, "disagree": 0}, "on_each_pair's_order": {"agree": 4, "disagree": 0, "too_close_to_tell": 2}}, "RPBE against r²SCAN": {"on_each_member's_sign": {"agree": 4, "disagree": 0}, "on_each_pair's_order": {"agree": 4, "disagree": 0, "too_close_to_tell": 2}, "mean_difference": -0.238, "mean_absolute_difference_as_percent_of_the_mean_size": 45.7, "mean_absolute_difference_in_changes_between_members_as_percent_of_their_mean_size": 27.3}, "PBEsol against r²SCAN": {"on_each_member's_sign": {"agree": 4, "disagree": 0}, "on_each_pair's_order": {"agree": 4, "disagree": 0, "too_close_to_tell": 2}, "mean_difference": 0.0225, "mean_absolute_difference_as_percent_of_the_mean_size": 11.1, "mean_absolute_difference_in_changes_between_members_as_percent_of_their_mean_size": 40.7}}}, {"quantity": "C 1s binding energy from the Fermi level, in eV", "methods_and_checks": ["Plane-wave PAW DFT in VASP 6.6.1, as the difference of total energies with and without a core hole, corrected on a surface for the hole's periodic images. Each functional takes the same structure, which r²SCAN+rVV10 in our DFT code relaxed, mostly from a learned potential's proposal. Each element's binding energies are tied to one measured line, so the functionals' agreement on their size shows little, and it's their changes between members that test them. The runs have a frozen core, and on our test molecules r²SCAN's 2p shifts of Al, Si, P and S were on average 6 to 7% larger than all-electron PySCF's, by up to 0.6 eV, and some metals' were off by as large a share or more. A small shift whose initial- and final-state parts nearly cancel can be off by a larger one. A member with unlike atoms of an element gives the sort that its note names. Unless the quantity names an element, that atom can be of another element from one member to the next, as the one that binds comes first. Outside metals each face has its own zero, its vacuum level, so a change of binding energy between faces includes that of their potentials, and spectra wouldn't show it as it stands. Members can differ in their site and coverage, and their own records have the known errors."], "members": [{"member": "EtOH", "note": "1s of C in EtOH, bonded to 2 H, O and C", "r²SCAN": 286.59, "RPBE": 286.5, "PBEsol": 286.42}, {"member": "EtSH", "note": "1s of C in EtSH, bonded to 2 H, C and S; its sort is unchecked against measurements", "r²SCAN": 285.15, "RPBE": 285.09, "PBEsol": 285.09}, {"member": "EtCOOH", "note": "1s of C in EtCOOH, bonded to 2 O and C; its sort is unchecked against measurements", "r²SCAN": 287.4, "RPBE": 287.26, "PBEsol": 287.45}, {"member": "EtI", "note": "1s of C in EtI, bonded to 2 H, C and I; its sort is unchecked against measurements", "r²SCAN": 284.08, "RPBE": 284.1, "PBEsol": 284.18}], "agreement": {"margin": 0.1, "all methods": {"on_each_member's_sign": {"agree": 4, "disagree": 0}, "on_each_pair's_order": {"agree": 6, "disagree": 0}}, "RPBE against r²SCAN": {"on_each_member's_sign": {"agree": 4, "disagree": 0}, "on_each_pair's_order": {"agree": 6, "disagree": 0}, "mean_difference": -0.0675, "mean_absolute_difference_as_percent_of_the_mean_size": 0.0, "mean_absolute_difference_in_changes_between_members_as_percent_of_their_mean_size": 4.5}, "PBEsol against r²SCAN": {"on_each_member's_sign": {"agree": 4, "disagree": 0}, "on_each_pair's_order": {"agree": 6, "disagree": 0}, "mean_difference": -0.02, "mean_absolute_difference_as_percent_of_the_mean_size": 0.0, "mean_absolute_difference_in_changes_between_members_as_percent_of_their_mean_size": 8.1}}}, {"quantity": "shift from the substrate's own line, of a surface atom that the species has changed, in eV", "methods_and_checks": ["Plane-wave PAW DFT in VASP 6.6.1, as the difference of total energies with and without a core hole, corrected on a surface for the hole's periodic images. Each functional takes the same structure, which r²SCAN+rVV10 in our DFT code relaxed, mostly from a learned potential's proposal. Each element's binding energies are tied to one measured line, so the functionals' agreement on their size shows little, and it's their changes between members that test them. The runs have a frozen core, and on our test molecules r²SCAN's 2p shifts of Al, Si, P and S were on average 6 to 7% larger than all-electron PySCF's, by up to 0.6 eV, and some metals' were off by as large a share or more. A small shift whose initial- and final-state parts nearly cancel can be off by a larger one. A member with unlike atoms of an element gives the sort that its note names. Unless the quantity names an element, that atom can be of another element from one member to the next, as the one that binds comes first. Outside metals each face has its own zero, its vacuum level, so a change of binding energy between faces includes that of their potentials, and spectra wouldn't show it as it stands. Members can differ in their site and coverage, and their own records have the known errors."], "members": [{"member": "EtOH", "note": "2p3/2 of surface Co bonded to 9 Co, and to O of the species; its own record has a doubt", "r²SCAN": -0.1, "RPBE": -0.15, "PBEsol": -0.14}, {"member": "EtSH", "note": "2p3/2 of surface Co bonded to 9 Co, and to S of the species; its own record has a doubt; its sort is unchecked against measurements", "r²SCAN": -0.06, "RPBE": -0.09, "PBEsol": -0.11}, {"member": "EtCOOH", "note": "2p3/2 of surface Co bonded to 9 Co, and to O of the species; its own record has a doubt; its sort is unchecked against measurements", "r²SCAN": -0.17, "RPBE": -0.25, "PBEsol": -0.25}, {"member": "EtI", "note": "2p3/2 of surface Co bonded to 9 Co, and to I of the species; its own record has a doubt; its sort is unchecked against measurements", "r²SCAN": -0.14, "RPBE": -0.17, "PBEsol": -0.19}], "agreement": {"margin": 0.1, "all methods": {"on_each_member's_sign": {"agree": 2, "disagree": 0, "too_close_to_tell": 2}, "on_each_pair's_order": {"agree": 1, "disagree": 0, "too_close_to_tell": 5}}, "RPBE against r²SCAN": {"on_each_member's_sign": {"agree": 2, "disagree": 0, "too_close_to_tell": 2}, "on_each_pair's_order": {"agree": 1, "disagree": 0, "too_close_to_tell": 5}, "mean_difference": -0.0475, "mean_absolute_difference_as_percent_of_the_mean_size": 40.4, "mean_absolute_difference_in_changes_between_members_as_percent_of_their_mean_size": null}, "PBEsol against r²SCAN": {"on_each_member's_sign": {"agree": 2, "disagree": 0, "too_close_to_tell": 2}, "on_each_pair's_order": {"agree": 1, "disagree": 0, "too_close_to_tell": 5}, "mean_difference": -0.055, "mean_absolute_difference_as_percent_of_the_mean_size": 46.8, "mean_absolute_difference_in_changes_between_members_as_percent_of_their_mean_size": null}}}]}